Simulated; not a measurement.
{"material": "W(110) on ZnF₂(100) (rutile structure)", "family": "metal films on oxides and halides", "design": {"metal": "W(110)", "substrate": "ZnF2(100)"}, "interface": "W(110) on ZnF₂(100) (rutile structure)", "metal_structure": "bcc", "model": "A clean film on a clean face, at 0 K. It is strained to a common cell with at least six of its atoms to a layer, and never to a smaller one or a multiple of that, even where the two lattices match, so it usually meets the face at many different sites. The work of adhesion is the work to part them, or twice the metal's surface energy if that is less. The contact angle follows from it by the Young–Dupré equation.", "method": "r²SCAN+rVV10 with PAW at 450 eV, in the DFT code. The learned potential PET-MAD searched for the face's reconstruction and the film's placing, and DFT relaxed the lowest that it found, with the ceramic's lower half held and the film's outer layers rigid. There is no dipole correction. Each material's crystal and surface energy, and an insulator's band edges, were calculated once beforehand, and aren't among this design's timed runs.", "check_against_measurements": {"summary": "The work of adhesion was compared with published wetting, mostly read at second hand (Harding 1970, Ogino 1973, Li 1992, Gladkikh 2015, and others). Nearly all is of liquid drops, whose works were divided by 0.78, the median ratio of the liquids' measured tensions to the calculated surface energies. On 46 pairs, changes were 0.73 J/m² off, against 0.84 for predicting none, but changes of substrate alone were no better than predicting none, and Fe, Co and Ni on silica came out about 1 J/m² too low. So the least change is supported only for a change of metal. A single contact angle, fitted to all pairs, does better, at 0.60. Pairs that reacted in the laboratory were left out, though some are allowed here, such as Ti on MgO. The angle was not scored, and the height and the barrier are unchecked. Three pairs that were found later, on Y₂O₃ and BaTiO₃, were missed by 0.4 to 0.6 J/m², and leave those figures nearly as they are. Only 16 of the listed crystals were compared, so the rest are unchecked, as are films of Sb, Bi and compounds.", "properties": {"work of adhesion": {"bar": "missed, with an error in a change of 0.73 J/m² where at most 0.45 was allowed, and 73% of signs right where 80% were needed", "least_change_taken_as_resolved": "0.8 J/m²"}}, "failed": {"a work of adhesion's change between two substrates": "an error in a change of 0.68 J/m², against a bar of 0.45 and 0.60 for predicting no change"}}, "caution": "Some of these results are doubtful; see the notes after them.", "work_of_adhesion_J_per_m2": 1.72, "work_to_part_J_per_m2": 1.72, "work_to_part_before_sides_relax_J_per_m2": 5.0, "work_to_part_by_PET_MAD_J_per_m2": 1.17, "given_back_as_sides_relax_J_per_m2": {"film": 0.11, "ceramic": 3.17}, "contact_angle_degrees": 124, "metal_surface_energy_J_per_m2": 3.91, "ceramic_surface_energy_mean_of_both_faces_J_per_m2": 0.8, "first_layer_above_highest_ceramic_atom_angstrom": 1.41, "first_layer_to_nearest_ceramic_atom": {"W–F": {"least_angstrom": 2.08, "mean_angstrom": 2.31, "film_atoms": 8, "film_atoms_near_the_least": 7, "near_means_within_angstrom": 0.35}, "W–Zn": {"least_angstrom": 2.73, "mean_angstrom": 2.86, "film_atoms": 8, "film_atoms_near_the_least": 7, "near_means_within_angstrom": 0.35}}, "in_the_top_angstrom_of_a_cell_of_the_bare_face": "1 F and 1 Zn", "area_angstrom2": 58.4, "film_principal_strains": [0.0369, -0.0035], "angle_as_laid_between_film_shortest_in_plane_bond_and_face_shortest_repeat_degrees": 12.1, "k_mesh": [5, 3, 1], "electron_barrier_with_HSE06_edges_eV": 1.5, "ceramic_HSE06_gap_on_its_mesh_eV": 6.19, "barrier_range_over_the_middle_atoms_eV": 0.39, "barrier_definition": "The bulk's HSE06 conduction edge, lined up on the electrostatic potential at the slab's middle atoms, less the slab's r²SCAN+rVV10 Fermi level. The range is the span of those atoms' line-ups. That span is between single sites of a thin, relaxed slab, and isn't the mean's error. In 173 test designs the innermost atoms alone moved the mean by at most about 0.25 eV.", "bulk_HSE06_and_r2SCAN_edges_seconds_on_16_CPUs": 20, "crystals": ["ZnF₂ is indexed in P42/mnm, with a = 4.683 Å, c = 3.118 Å, as DFT relaxed it. It started from the Crystallography Open Database's entry 2103615, which PET-MAD relaxed first."], "structure_relaxed_by_PET_MAD": {"cell_angstrom": [[-4.683, 3.118, 0.0], [-4.683, -9.355, 0.0], [0.0, 0.0, 28.111]], "elements": ["F", "F", "F", "F", "Zn", "Zn", "Zn", "Zn", "F", "F", "F", "F", "F", "F", "F", "F", "Zn", "Zn", "Zn", "Zn", "F", "F", "F", "F", "F", "F", "F", "F", "Zn", "Zn", "Zn", "Zn", "F", "F", "F", "F", "F", "F", "F", "F", "Zn", "Zn", "Zn", "Zn", "F", "F", "F", "F", "W", "W", "W", "W", "W", "W", "W", "W", "W", "W", "W", "W", "W", "W", "W", "W", "W", "W", "W", "W", "W", "W", "W", "W", "W", "W", "W", "W", "W", "W", "W", "W"], "positions_angstrom": [[-7.647, -6.24, 5.5], [-7.647, -3.122, 5.5], [-2.964, -0.004, 5.5], [-2.964, -3.122, 5.5], [-7.073, -4.681, 6.48], [-2.39, -4.681, 6.48], [-2.39, 1.556, 6.48], [-2.39, -1.563, 6.48], [-5.988, -6.238, 7.346], [-5.988, -3.12, 7.346], [-1.305, -0.001, 7.346], [-5.988, -0.001, 7.346], [-8.394, -4.678, 7.964], [-3.711, -4.678, 7.964], [-3.711, 1.558, 7.964], [-3.711, -1.56, 7.964], [-4.685, -6.237, 8.852], [-4.685, -3.119, 8.852], [-0.002, -0.0, 8.852], [-4.685, -0.0, 8.852], [-5.606, -4.678, 9.776], [-5.606, -1.559, 9.776], [-5.606, -7.796, 9.776], [-0.923, -1.559, 9.776], [-7.981, -6.199, 10.327], [-3.26, -6.239, 10.331], [-3.284, 0.003, 10.319], [-3.247, -3.156, 10.297], [-7.03, -4.653, 11.22], [-2.281, -4.702, 11.201], [-2.424, 1.605, 11.16], [-2.313, -1.609, 11.159], [-6.145, -6.221, 12.191], [-6.082, -3.156, 12.25], [-1.676, 0.059, 12.261], [-6.054, -0.056, 12.186], [-8.629, -4.653, 12.608], [-3.805, -4.716, 12.566], [-4.061, 1.69, 12.617], [-3.846, -1.638, 12.478], [-4.721, -6.182, 13.602], [-4.528, -3.164, 13.585], [-0.3, 0.152, 13.634], [-4.461, -0.054, 13.537], [-6.953, -4.17, 14.578], [-6.616, -1.553, 14.565], [-7.322, -6.641, 14.464], [-6.622, 1.177, 14.368], [-7.284, -0.113, 15.972], [-9.503, 1.35, 15.976], [-10.01, -1.425, 15.971], [-10.627, -4.213, 15.923], [-11.338, -6.778, 15.971], [-7.823, -2.89, 16.016], [-13.047, -2.546, 16.02], [-13.566, -5.348, 16.09], [-5.746, 0.413, 18.134], [-8.071, 1.964, 18.195], [-8.669, -0.746, 18.184], [-9.235, -3.49, 18.169], [-9.814, -6.219, 18.151], [-11.011, 0.81, 18.146], [-11.566, -1.942, 18.147], [-12.147, -4.663, 18.176], [-7.196, -0.17, 20.376], [-9.538, 1.389, 20.376], [-10.123, -1.34, 20.376], [-10.708, -4.068, 20.376], [-11.294, -6.797, 20.376], [-7.782, -2.899, 20.376], [-13.05, -2.509, 20.376], [-13.635, -5.238, 20.376], [-5.733, 0.414, 22.611], [-8.074, 1.974, 22.611], [-8.66, -0.755, 22.611], [-9.245, -3.484, 22.611], [-9.83, -6.212, 22.611], [-11.001, 0.804, 22.611], [-11.586, -1.924, 22.611], [-12.172, -4.653, 22.611]]}, "structure_relaxed_by_DFT": {"cell_angstrom": [[-4.683, 3.118, 0.0], [-4.683, -9.355, 0.0], [0.0, 0.0, 28.111]], "elements": ["F", "F", "F", "F", "Zn", "Zn", "Zn", "Zn", "F", "F", "F", "F", "F", "F", "F", "F", "Zn", "Zn", "Zn", "Zn", "F", "F", "F", "F", "F", "F", "F", "F", "Zn", "Zn", "Zn", "Zn", "F", "F", "F", "F", "F", "F", "F", "F", "Zn", "Zn", "Zn", "Zn", "F", "F", "F", "F", "W", "W", "W", "W", "W", "W", "W", "W", "W", "W", "W", "W", "W", "W", "W", "W", "W", "W", "W", "W", "W", "W", "W", "W", "W", "W", "W", "W", "W", "W", "W", "W"], "positions_angstrom": [[-7.647, -6.24, 5.5], [-7.647, -3.122, 5.5], [-2.964, -0.004, 5.5], [-2.964, -3.122, 5.5], [-7.073, -4.681, 6.48], [-2.39, -4.681, 6.48], [-2.39, 1.556, 6.48], [-2.39, -1.563, 6.48], [-5.988, -6.238, 7.346], [-5.988, -3.12, 7.346], [-1.305, -0.001, 7.346], [-5.988, -0.001, 7.346], [-8.394, -4.678, 7.964], [-3.711, -4.678, 7.964], [-3.711, 1.558, 7.964], [-3.711, -1.56, 7.964], [-4.685, -6.237, 8.852], [-4.685, -3.119, 8.852], [-0.002, -0.0, 8.852], [-4.685, -0.0, 8.852], [-5.606, -4.678, 9.776], [-5.606, -1.559, 9.776], [-5.606, -7.796, 9.776], [-0.923, -1.559, 9.776], [-7.952, -6.216, 10.268], [-3.226, -6.246, 10.234], [-3.259, 0.014, 10.27], [-3.216, -3.125, 10.217], [-7.022, -4.66, 11.21], [-2.332, -4.695, 11.186], [-2.453, 1.598, 11.212], [-2.305, -1.588, 11.185], [-6.204, -6.232, 12.197], [-6.145, -3.128, 12.191], [-1.622, 0.069, 12.223], [-6.052, -0.062, 12.084], [-8.612, -4.614, 12.49], [-3.963, -4.671, 12.38], [-4.066, 1.663, 12.597], [-3.87, -1.628, 12.409], [-4.649, -6.142, 13.557], [-4.552, -3.119, 13.559], [-0.213, 0.224, 13.614], [-4.573, -0.096, 13.55], [-6.883, -4.371, 14.485], [-6.863, -1.575, 14.227], [-7.278, -7.033, 14.502], [-6.506, 1.181, 14.212], [-6.746, -0.213, 15.858], [-9.051, 1.344, 15.959], [-9.626, -1.467, 15.894], [-10.195, -4.285, 15.852], [-10.84, -6.92, 15.924], [-7.351, -2.865, 15.893], [-12.614, -2.538, 15.922], [-13.098, -5.344, 15.954], [-5.28, 0.358, 18.061], [-7.611, 1.911, 18.088], [-8.211, -0.802, 18.07], [-8.799, -3.535, 18.072], [-9.366, -6.267, 18.078], [-10.564, 0.764, 18.046], [-11.137, -1.975, 18.048], [-11.707, -4.705, 18.08], [-6.746, -0.212, 20.282], [-9.087, 1.347, 20.282], [-9.672, -1.382, 20.282], [-10.258, -4.11, 20.282], [-10.843, -6.839, 20.282], [-7.331, -2.941, 20.282], [-12.599, -2.551, 20.282], [-13.184, -5.28, 20.282], [-5.282, 0.372, 22.517], [-7.624, 1.932, 22.517], [-8.209, -0.797, 22.517], [-8.794, -3.526, 22.517], [-9.38, -6.254, 22.517], [-10.55, 0.762, 22.517], [-11.136, -1.966, 22.517], [-11.721, -4.695, 22.517]]}, "notes_on_the_results": {"warnings": ["This interface has reacted: the film has pulled 2 F out of place, breaking each one's shortest bond to the ceramic. So these works are not those of an intact interface.", "Relaxed from where they part, the two sides would give 1.94 J/m². The work to part is less, since a side lies lower when it's relaxed as it was first made.", "The ceramic itself would cleave for less than the work of adhesion, at 1.60 J/m²."]}, "run_times": ["search of a film's placings with PET-MAD (80 atoms): 103 s on 16 vCPUs (AMD EPYC).", "r²SCAN+rVV10 relaxation of a slab, 6 runs (32 to 80 atoms): 43 to 554 s each on 16 vCPUs (AMD EPYC, Intel Xeon).", "r²SCAN+rVV10 levels of a slab (80 atoms): 79 s on 16 vCPUs (Intel Xeon)."]}